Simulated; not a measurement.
{"formula": "SrHfO3", "space_group": "I4/mcm", "property": "large polarons", "method": {"name": "r²SCAN, by Fröhlich's model and Feynman's solution of it, from the band masses, the Born charges and the vibrations at Γ", "program": "dft", "known_error": "In our tests on six simple semiconductors and halides, the electrons' coupling lay within 20% of the value that follows from measurements in five (listed by Devreese, arXiv:cond-mat/0004497) and was half of it in CuCl (whose measured phonon we took from memory), and holes, edges of d or f bands and compounds of Pb, Bi or Po weren't tested."}, "notes": ["Spin–orbit coupling is left out. Where the edge is made of the p, d or f levels of Hf, it can change a mass severalfold, and the other values change with the mass.", "Masses are in electron masses, at the polar phonons' energy from each band edge, and α is the Fröhlich coupling. The model leaves out short-range forces, which can trap a carrier whatever its α.", "Here k is in the reciprocal vectors of the cell that is given.", "The remaining notes are on the crystal's structure and ground state.", "A real form can lie above another if it is made at high pressure or temperature. DFT can also misrank two forms, as r²SCAN puts rutile above anatase, and hcp Co above bcc.", "The gap in r²SCAN is typically 20 to 30% too narrow, by our tests.", "With spin–orbit coupling a gap in r²SCAN is usually too narrow, so it needn't be nearer the real one than the gap without."], "caution": "Some of these results are doubtful; see the notes after them.", "structure": {"cell": {"a": 5.743, "c": 8.294}, "sites": [["Sr", "4b", 0, 0.5, 0.25], ["Hf", "4c", 0, 0, 0], ["O", "4a", 0, 0, 0.25], ["O", "8h", 0.1959, 0.6959, 0]], "relaxed_in": "r²SCAN", "starting_structure": "a calculated one from the Materials Project"}, "values": {"electron_frohlich_coupling": null, "electron_polaron_binding_meV": null, "electron_polaron_mass_m_e": null, "hole_frohlich_coupling": null, "hole_polaron_binding_meV": null, "hole_polaron_mass_m_e": null, "mean_longitudinal_polar_phonon_meV": null}, "ground_state": {"method": "r²SCAN", "program": "dft", "energy_above_hull_meV_per_atom": 7, "magnetic_order": "none"}, "notes_on_the_results": {"notes": ["A vibration at Γ is imaginary, at 75i cm⁻¹, so the crystal would distort. That vibration's kinetic energy is 88% O and 12% Sr.", "ε∞ is 4.09. What follows is for the undistorted crystal, and leaves out any vibration that stays imaginary with the long wave's own field. By the others, 1/ε∞ − 1/ε₀, as a mean over directions, is 0.215. The longitudinal polar modes that screen most lie between 49 and 90 meV. Of all this, only ε∞ counts as a value.", "Electrons, at Γ: the conductivity mass is 0.65, and α uses ⟨√m⟩² = 0.73, over 2 bands. Summed over the polar modes, α is 2.67, and with a mean phonon of 68 meV the length √(ħ/2mω) is 8.8 Å. The polaron is bound by 188 meV, and its mass is 1.2. The bands' mixing, which is left out, would make the polaron heavier. By direction and band, the masses run from about 0.45 to 2.9 or more, so one mass stands for them only roughly. None of these numbers for the electrons counts as a value, since the crystal would distort.", "Holes, at the zone-boundary point k = (0.5, 0.5, 0): the conductivity mass is 2.6, and α uses ⟨√m⟩² = 3.1. Summed over the polar modes, α is 5.49, and with a mean phonon of 68 meV the length √(ħ/2mω) is 4.3 Å. The polaron is bound by 404 meV, and its mass is 38. With the band's anisotropy, the coupling is taken to add to the polaron's mass as α = 7.03 would in a round band. By direction and band, the masses run from about 1.5 to 15 or more, so one mass stands for them only roughly. The polaron's mass is unsure, since at so strong a coupling it rises steeply with any error in α, and the carrier may trap itself. None of these numbers for the holes counts as a value, since the crystal would distort.", "The remaining notes are on the crystal's structure and ground state.", "The crystal lies 7 meV per atom above another structure of this formula, one from the Materials Project in space group Pnma."]}, "run_times": {"this_property": ["r²SCAN DFPT Γ-point phonons, permittivity and Born charges with their ground state (10 atoms, 75 k-points, 144-point k-mesh for the field's response in a reduced basis): 2.0 min on 16 vCPUs (AMD EPYC).", "r²SCAN single point with band energies, 4 runs (10 atoms, 75 k-points): from 4 s (bands at 7 k-points) to 8 s (bands at 49 k-points) on 4 vCPUs (AMD EPYC), summing to 24 s.", "Together these used 34 vCPU-minutes."]}}